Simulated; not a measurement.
{"formula": "NaBH4", "space_group": "P4_2/nmc", "property": "the elastic constants, and the bulk, shear and Young's moduli", "method": {"name": "small strains, starting from the crystal as relaxed in r²SCAN+D3", "program": "our DFT code", "run_in": "r²SCAN+D3", "as_run": ["Our DFT code strained the relaxed crystal, in r²SCAN+D3."], "by_quantity": ["elastic constant C₁₁, elastic constant C₁₂, elastic constant C₁₃, elastic constant C₃₃, elastic constant C₄₄, elastic constant C₆₆: r²SCAN+D3; in the model cell's axes, which needn't be the real crystal's"], "in_general": "The cell is strained slightly along each independent direction, its atoms are relaxed, and the elastic constants are read from the stresses, in the ground state's own method and magnetic order. The moduli are Hill's means for a dense polycrystal at 0 K. They say how a perfect crystal gives at first, and nothing of when it yields or breaks. Our DFT code, VASP or ABINIT gives the forces and stresses, and our own scripts fit the constants to them. Outside our DFT code they also relax the atoms, and they correct VASP's stress for its cutoff.", "caveats": ["At room temperature it is cubic, with its BH₄ ions oriented at random. This is the ordered tetragonal form that it takes when cold."]}, "notes": ["Our DFT code strained the relaxed crystal, in r²SCAN+D3."], "structure": {"origin_choice": 2, "cell": {"a": 4.239, "c": 5.745}, "sites": [["Na", "2a", 0.75, 0.25, 0.75], ["B", "2b", 0.75, 0.25, 0.25], ["H", "8g", 0.25, 0.5149, 0.6285]], "relaxed_in": "r²SCAN+D3", "starting_structure": "a calculated one from the Materials Project"}, "values": {"bulk_modulus_in_GPa": 24, "shear_modulus_in_GPa": 14, "Young's_modulus_in_GPa": 35}, "notes_on_the_results": {"notes": ["Elastic constants in GPa (atoms relaxed under strains of about 1%, x along a and y in the plane of a and b): C₁₁ = 49.5, C₁₂ = 9.2, C₁₃ = 11.8, C₃₃ = 55.2, C₄₄ = 10.3, C₆₆ = 11.5.", "A polycrystal, by Hill's mean: bulk modulus 24.3 GPa, shear modulus 13.8 GPa, Young's modulus 34.9 GPa, Poisson's ratio 0.26."]}, "run_times": {"this_calculation": ["Our DFT code, r²SCAN+D3 relaxation in a fixed cell for the elastic constants, 4 runs (12 atoms, 245 k-points): from 4 s (3 steps) to 6 s (5 steps) on 16 vCPUs, summing to 21 s.", "Our DFT code, r²SCAN+D3 relaxation in a fixed cell for the elastic constants (12 atoms, 245 k-points, 1 step): 4 s on 4 vCPUs (AMD EPYC).", "Together these used 5.9 vCPU-minutes."]}}